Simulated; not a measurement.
{"formula": "HfPdCu2", "space_group": "Pmmn", "property": "electric field gradients and quadrupole couplings", "method": {"name": "r²SCAN", "program": "our DFT code", "known_error": "In our tests on 74 crystals, 83 quadrupole couplings of various elements lay typically 10% from the measured ones, and within 25% four times in five, though small ones can be far off."}, "notes": ["The gradients are for atoms at rest. Vzz is the tensor's principal value of largest size. A coupling is the size of eQVzz/h, for the isotope's tabulated quadrupole moment Q (Stone, IAEA, INDC(NDS)-0833, 2021).", "Spin–orbit coupling is left out, which can move the gradients at and beside Hf. In our tests it moved some heavy elements' by next to nothing, and Bi's in Bi₂Se₃ by over half.", "The gradient at Pd is what is left of large parts that cancel. In our repeats of gradients over 0.3 × 10²¹ V/m² that passed our other checks, our DFT code's and VASP's sizes differed by over a quarter at 3 of 36 sites of Pd and 12 of 55 of Pt."], "caution": "Some of these results are doubtful; see the notes after them.", "values": {"sites": {"Hf": {"Vzz_1e21_V_per_m2": -8.32, "asymmetry": 0.41, "isotope": "177Hf", "quadrupole_coupling_size_MHz": 678, "highest_NQR_line_MHz": 143}, "Pd": {"Vzz_1e21_V_per_m2": 11.0, "asymmetry": 0.69, "isotope": "105Pd", "quadrupole_coupling_size_MHz": 175, "highest_NQR_line_MHz": 48.8}, "Cu": {"Vzz_1e21_V_per_m2": 1.47, "asymmetry": 0.26, "Vzz_axis": "at 28° to its shortest bond (to Cu)", "isotope": "63Cu", "quadrupole_coupling_size_MHz": 7.83, "highest_NQR_line_MHz": 3.96}}}, "structure": {"origin_choice": 2, "cell": {"a": 4.556, "b": 5.402, "c": 4.757}, "sites": [["Hf", "2a", 0.25, 0.25, 0.1481], ["Pd", "2b", 0.25, 0.75, 0.1682], ["Cu", "4e", 0.25, 0.5062, 0.648]], "relaxed_in": "r²SCAN", "starting_structure": "a calculated one, made by putting other elements into a structure from the Materials Project or the Crystallography Open Database and relaxing it with the learned potential PET-OMat"}, "ground_state": {"method": "r²SCAN", "program": "our DFT code", "energy_above_hull_meV_per_atom": 51, "magnetic_order": "none"}, "notes_on_the_results": {"notes": ["By Löwdin's projections, Cu's d orbitals hold 9.70 electrons, and dxy + dx²−y² − (dxz + dyz)/2 − dz² is +0.01, with z along the axis of Vzz. These counts move charge from anions to cations, so they compare only between sites with like neighbours, and to about 0.03 electron. A positive imbalance makes Vzz more positive, but uneven p orbitals, which aren't counted, often outweigh it.", "At Hf and Pd, a coarser mesh of k-points may change the gradient by up to a quarter, or by 0.04 × 10²¹ V/m² where it is small."]}, "run_times": {"this_property": ["Our DFT code, r²SCAN single point with electric field gradients, 2 runs (8 atoms): 21 s (1,620 k-points) and 31 s (3,380 k-points) on 16 vCPUs (AMD EPYC).", "Our DFT code, r²SCAN single point (8 atoms, 784 k-points): 48 s on 4 vCPUs (AMD EPYC).", "Together these used 17 vCPU-minutes."]}}